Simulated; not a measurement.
{"formula": "Mg4ZnO5", "space_group": "C2/m", "property": "refractive index and optical absorption", "method": {"name": "r²SCAN by independent particles, moved to HSE06's gap, without excitons, local fields, phonons or spin–orbit coupling", "program": "dft", "known_error": "In our tests on 54 crystals with direct gaps over 1.2 eV, it missed the refractive index measured below the gap by 3% on average, while Abbe numbers were about a quarter too high, and absorption near the edge was often only half the measured."}, "notes": ["The remaining notes are on the crystal's structure and ground state.", "The gap in r²SCAN is typically 20 to 30% too narrow, by our tests."], "values": {"refractive_index_at_long_wavelengths": 1.75, "electronic_permittivity": 3.07, "refractive_index_at_589_nm": 1.77, "birefringence_at_long_wavelengths": 0.002, "birefringence_at_589_nm": 0.002, "abbe_number": 57, "onset_of_direct_absorption_at_1_per_μm_eV": 5.81, "onset_above_band_gap_eV": 0.41, "onset_of_direct_absorption_at_10_per_μm_eV": 6.23, "direct_absorption_at_589_nm_per_μm": 0, "efficiency_of_an_ideal_solar_cell_0.5_μm_thick_by_direct_absorption_percent": 0.0}, "structure": {"cell": {"a": 9.89, "b": 2.984, "c": 7.304, "beta": 119.53}, "sites": [["Mg", "4i", 0.2017, 0, 0.7996], ["Mg", "4i", 0.4016, 0, 0.602], ["Zn", "2a", 0, 0, 0], ["O", "2c", 0, 0, 0.5], ["O", "4i", 0.2013, 0, 0.303], ["O", "4i", 0.3974, 0, 0.1022]], "relaxed_in": "r²SCAN", "starting_structure": "a calculated one from the Alexandria database"}, "ground_state": {"method": "r²SCAN", "program": "dft", "energy_above_hull_meV_per_atom": 18, "magnetic_order": "none"}, "notes_on_the_results": {"notes": ["Every transition is moved up by 1.00 eV, which makes the least direct gap 5.77 eV, as in HSE06. The band gap in HSE06 is 5.40 eV, and without phonons nothing is absorbed between the two.", "The transition across r²SCAN's least direct gap, at Γ, is forbidden or nearly so: its Kane energy 2|p|²/m is under 0.01 eV. The first transition at that point whose mean Kane energy is 1 eV or more lies 0.06 eV higher.", "The polarisations' onsets lie close together: their spread, from where one reaches 1 per μm to where all do, is 0.03 eV.", "Up to 13 eV, the mean ε₂, smoothed, has a peak of 3.2 at 10.2 eV.", "The onsets share the error of HSE06's gap. In our tests on crystals other than halides to which it gave 4 to 6 eV, HSE06 missed 14 measured band gaps by 0.4 eV on average, nearly always too narrow, and 28 edges of absorption by as much, either way."]}, "run_times": {"this_property": ["HSE06 single point with band energies (10 atoms, 81 k-points, bands at 4 k-points): 24 s on 16 vCPUs (Intel Xeon).", "r²SCAN single point with independent-particle optics, 2 runs (10 atoms, 200 k-points): 9 s (1 k-point for the optics, 17 empty bands) and 5.3 min (25 empty bands) on 4 vCPUs (AMD EPYC).", "Together these used 28 vCPU-minutes."]}}